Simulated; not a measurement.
{"film": "amorphous In–Ga oxide (In:Ga = 3:1)", "defect": "one N in place of an O", "series": "N atoms in place of O in amorphous In–Ga oxide (In:Ga = 3:1), from site to site", "method": "Plane-wave PAW DFT in our DFT code, at the one k-point (¼, ¼, ¼) and at the film's own fixed lattice. r²SCAN found the structures, with the middle of a smooth cutoff at 330 eV in the searches and then at 540 eV. HSE06, DD-PBE0 and HISS are single points at those structures, at 510 eV. DD-PBE0 has 1/ε∞ = 0.255 of exact exchange, by the film's calculated ε∞, and HISS is a double range-separated hybrid. An even number of electrons was relaxed without spin, and then tested for a lower magnetic state in r²SCAN, but not in the hybrids. \"HSE06, relaxed\" is no single point, but has each structure converged again in HSE06. At each charge DFT relaxed starting structures about the site. Where a first round of those gave a form of the wanted sort, with an even number of electrons, a learned potential proposed more. The lowest form of that sort was taken, which needn't be the lowest in the cell. Where hops were searched, it then settled, step by step, into any lower minimum that it reaches with its charge kept, either over less than 0.2 eV or, if that minimum is no hop away, by a way no higher than its lowest hop. The film wasn't annealed about it. At −1 it's the ion N³⁻ at the chosen O's site, or within 2.5 Å of it. At 0 that N has one hole, and at +1 it's bonded to a neighbouring O, wherever the two then lie. A lone N with two holes, or one that is bonded to several O, wasn't searched. A single hole counts as trapped if two atoms have at least 0.45 of its spin in r²SCAN, by Hirshfeld's moments. r²SCAN tends to spread a hole, and to distort the film too little about it. It may find none where a hybrid would, and the hybrids' single points may bind one too weakly. That, or a missed form, would make the correlation energy U too low. A formation energy has the Fermi level at the same method's conduction edge, counts N from ½N₂ and O from ½O₂ at rest, and has Kumagai and Oba's correction for a charge's images. A level (q/q′) is the Fermi level at which those charges' lowest forms tie. Unless they say otherwise, levels are counted from the same method's conduction edge in the perfect cell, with its atoms at rest, so a positive one is in the band. The valence edge is that cell's highest filled level, and a level under it means that the holes would rather be in the band. Two charges' forms may lie at different places, and what is calculated from both then includes the energy of that move. The edges are from a 2×2×2 mesh through Γ. Electrons that spread over more than a quarter of the atoms are the band's, and give no value. Atoms' charges and spins, lengths and harmonic wavenumbers are r²SCAN's, the last with all but the defect's own atoms held. A free energy adds the ideal gases, those atoms' modes and an O₂'s spin states, less the chosen O's three modes for each O of the film that those atoms include or replace, and no other change in the film's vibrations or edges. To see whether the glass itself had relaxed, each of r²SCAN's forms was undone and relaxed, which can miss a gain. A form one hop away wasn't, and may include one. It's the end of a hop that was recorded, and others may end lower. In, Ga and Zn count as bonded to O, F or N within 2.65, 2.35 and 2.5 Å, and to Cl within 0.35 more. Two anions are bonded within 2.1 Å, or 2.3 with Cl. A metal's count of O leaves out an added O₂. Its bond to O is broken or made if it passes that length by 0.15 Å on both sides. Coordinates are in Å from the middle of the defect's anions, or from the O that has most of a lone hole, as are a form's distances to the chosen site and to other forms. The film's change leaves out any atom that is added or taken out, with its bonds.", "film's_making": "The film is modelled by 8 cubic, periodic and stoichiometric cells of 180 atoms, with no surface and no hydrogen of their own. A learned potential cooled each from a melt, at 10 K/ps from 1,900 to 700 K, at no pressure. r²SCAN relaxed the cells to zero pressure, though a cube keeps a shear stress of about 1 GPa, and aged them: it put a vacancy (neutral, and +2) or a proton at each O, or a hydride beside each metal atom, relaxed, undid that and relaxed again, and kept any form that was over 0.04 eV lower with no O–O or metal–metal bond. A wider search can still find lower ones. A sputtered or ALD film isn't made so, and its structure may differ.", "known_errors": "At 30 sites of ten such defects in three compositions, r²SCAN's search was repeated with up to twice the starts and other random shakes. Of their 55 forms, 51 kept their energy within 0.05 eV. The other four differed by 0.3 to 0.5 eV (20 to 35% of r²SCAN's mean gap), two each way, so a search can miss a lower form. In cells four times as large, relaxed again in r²SCAN at the lower cutoff and with no new search, 55 formation energies moved by 0.13 eV, and 39 levels by 0.12 (root mean squares; both about 9% of that gap). Those of charged added O, of two holes and of two trapped electrons moved by up to 0.5. At the same structures, 16 r²SCAN levels differed in VASP by 0.04 eV, and 47 formation energies by 0.08 (root mean squares; 3 and 6% of that gap). From each method's conduction edge, 27 two-electron levels of added O, and of N, F or Cl in an O's place, lay on average 0.60 eV higher in r²SCAN than in the RPA with G₀W₀'s edge, and 0.42 higher in HSE06 (20 and 14% of G₀W₀'s gap). DD-PBE0's and HISS's differed from the RPA's by 2 and 4% of it (root mean squares).", "lab_check": "No energy or level of this defect in an amorphous film was compared with a measurement, so those and their trends with composition are unchecked. In crystals, the enthalpies of making Zn₃N₂, GaN and InN from their metals' oxides and N₂, with O₂ given off, were compared with measured ones, at 298 K and with r²SCAN's harmonic modes. HSE06's were 8% too low (0.39 eV for each N; a root mean square), which misses our bar of 0.2 eV, DD-PBE0's 8%, r²SCAN's 6% and HISS's 3%. HSE06's changes between metals were off by 22% of the measured changes, within our bar of 50%. In crystalline ZnO, the (0/−1) level's depth under the conduction edge was compared with a measured optical threshold. HSE06's was 45% too shallow (0.95 eV), which misses our bar of 0.3 eV, r²SCAN's 72%, DD-PBE0's 30% and HISS's 27%, though a threshold can overstate a level's depth. There HSE06 puts most of the neutral form's hole on N, as is observed. The level's change between oxides is unchecked. HSE06's gap of amorphous InGaZnO₄ is 21% under measured ones, and DD-PBE0's and HISS's are 8 to 9% over.", "cell": {"atoms": "In54 Ga18 O108", "side_Å": 13.26, "film's_density_g/cm³": 6.51}, "site": "cell 4, site 122 (In3Ga), an O that was chosen at random, apart from its cell's others", "that_O_in_the_perfect_film": {"its_metals_(and_how_many_O_each_has)": "Ga at 1.85 Å (4 O), In at 2.17 Å (6 O), In at 2.31 Å (5 O), In at 2.32 Å (6 O)", "Bader_charge_e": -1.32, "electron's_potential_energy_over_the_mean_at_O_eV": -0.51, "atoms_within_3.5_Å_of_it_xyz": "O 0.00 0.00 0.00; Ga 0.35 1.36 -1.21; In 0.96 0.14 1.94; In 1.17 -1.97 -0.26; In -2.15 -0.82 -0.31; O -0.86 -2.50 -0.38; O 2.66 -0.69 0.84; O 2.19 1.49 -1.35; O -2.68 1.30 0.09; O -0.21 0.89 -2.88; O -0.11 3.03 -0.62; O 0.46 -1.93 2.38; O -2.39 -0.87 1.89; O 1.75 2.10 1.69; O 2.19 -1.39 -1.96; Ga -2.34 1.13 2.06; O -0.68 0.65 3.24; Ga 3.37 0.59 -0.30"}, "cell's_gap_eV": {"r²SCAN": 1.29, "HSE06": 2.25, "DD-PBE0": 2.99, "HISS": 3.19, "HSE06, relaxed": 2.3}, "calculated_static_permittivity_in_the_correction": 15.0, "charges": [{"charge": "+1", "starting_structures": "33", "it_is": "N bonded to an O", "bonds": ["O–N at 1.534 Å"], "its_anions": [{"atom": "O", "its_metals_(and_how_many_O_each_has)": "In at 2.18 Å (6 O), In at 2.28 Å (5 O), Ga at 2.28 Å (4 O)", "Bader_charge_e": -0.89}, {"atom": "N", "its_metals_(and_how_many_O_each_has)": "Ga at 1.90 Å (4 O), In at 2.22 Å (5 O), In at 2.24 Å (4 O)", "Bader_charge_e": -0.94}], "from_the_chosen_site_Å": 1.57, "film's_change": {"furthest_move": "O by 2.03 Å", "move_over_0.5_Å": "11 O, 1 Ga and 3 In", "bonds_broken": "7 In–O and 1 Ga–O", "bonds_made": "6 In–O and 1 Ga–O"}, "atoms_within_3.5_Å_xyz": "O -0.01 0.76 -0.09; N 0.01 -0.76 0.09; Ga 0.88 -0.71 -1.59; In -1.92 1.78 0.18; In 1.10 -1.49 1.88; In -1.80 -2.06 -0.11; In 1.74 2.02 0.67; O -2.78 -0.20 0.34; O 2.52 0.03 -1.24; O 2.09 0.43 1.85; O -0.12 -0.13 -2.99; O -1.53 1.40 2.21; Ga -2.20 -0.37 2.28", "its_own_atoms'_wavenumbers_cm⁻¹": [761, 609, 568, 428, 306, 291], "highest_filled_Kohn–Sham_level,_where_it's_over_the_valence_edge_and_lies_at_the_defect,_from_the_conduction_edge_eV": {"HISS": -3.01, "HSE06, relaxed": -2.08}, "formation_energy_eV": {"r²SCAN": 5.12, "HSE06": 5.09, "DD-PBE0": 5.42, "HISS": 5.54, "HSE06, relaxed": 5.13}, "of_which_the_images'_correction_in_r²SCAN_eV": 0.07, "to_add_for_a_free_energy_eV": {"against": "1 bar of N₂ and 0.2 bar of O₂"}}, {"charge": "0", "starting_structures": "8, of which 1 shared their charge with a band, or had no bond to hold it", "its_anions": [{"atom": "N", "its_metals_(and_how_many_O_each_has)": "Ga at 1.90 Å (4 O), In at 2.14 Å (5 O), In at 2.18 Å (5 O)", "Bader_charge_e": -1.15, "spin": 0.79}], "atoms_with_at_least_0.1_of_the_hole's_spin": [{"atom": "N", "its_metals_(and_how_many_O_each_has)": "Ga at 1.90 Å (4 O), In at 2.14 Å (5 O), In at 2.18 Å (5 O)", "Bader_charge_e": -1.15, "spin": 0.79, "is_the_defect's_own_atom": true}], "from_the_chosen_site_Å": 0.38, "film's_change": {"furthest_move": "O by 2.03 Å", "move_over_0.5_Å": "5 O and 2 In", "bonds_broken": "5 In–O and 1 Ga–O", "bonds_made": "7 In–O and 1 Ga–O"}, "atoms_within_3.5_Å_xyz": "N 0.00 0.00 0.00; Ga 0.81 0.86 -1.49; In 1.21 -0.28 1.74; In -1.92 -1.01 -0.25; O -0.53 -2.65 -0.23; O 1.64 -0.92 -2.01; O -2.56 1.06 0.14; O 0.19 2.68 -0.89; Ga -2.05 0.88 2.08; O -2.11 -1.16 1.89; O 1.99 1.76 1.60; O 2.86 -1.11 0.58; In 1.47 -2.63 -0.95; O 2.59 1.38 -1.30; O -0.41 0.37 3.22; O 0.07 0.95 -3.19", "formation_energy_eV": {"r²SCAN": 4.62, "HSE06": 4.58, "DD-PBE0": 4.58, "HISS": 4.51}}, {"charge": "−1", "starting_structures": "25", "it_is": "a nitride ion", "its_anions": [{"atom": "N", "its_metals_(and_how_many_O_each_has)": "Ga at 1.85 Å (3 O), In at 2.14 Å (5 O), In at 2.19 Å (5 O), In at 2.20 Å (4 O)", "Bader_charge_e": -1.58}], "from_the_chosen_site_Å": 0.09, "film's_change": {"furthest_move": "O by 0.19 Å"}, "atoms_within_3.5_Å_xyz": "N 0.00 0.00 0.00; Ga 0.38 1.39 -1.17; In 0.96 0.20 1.90; In -2.04 -0.75 -0.28; In 1.12 -1.86 -0.32; O -0.90 -2.55 -0.43; O 2.75 -0.63 0.85; O 2.23 1.57 -1.36; O -2.71 1.41 0.12; O -0.15 1.04 -2.92; O -2.37 -0.80 1.95; O -0.08 3.12 -0.66; O 0.54 -1.86 2.58; O 1.79 2.19 1.69; O 2.24 -1.36 -2.01; Ga -2.30 1.19 2.08; O -0.65 0.72 3.28; Ga 3.40 0.66 -0.30", "its_own_atoms'_wavenumbers_cm⁻¹": [705, 578, 447], "highest_filled_Kohn–Sham_level,_where_it's_over_the_valence_edge_and_lies_at_the_defect,_from_the_conduction_edge_eV": {"r²SCAN": -1.01, "HSE06": -1.85, "DD-PBE0": -2.58, "HISS": -2.66, "HSE06, relaxed": -1.94}, "formation_energy_eV": {"r²SCAN": 4.07, "HSE06": 3.83, "DD-PBE0": 3.53, "HISS": 3.63, "HSE06, relaxed": 3.77}, "of_which_the_images'_correction_in_r²SCAN_eV": 0.1, "to_add_for_a_free_energy_eV": {"against": "1 bar of N₂ and 0.2 bar of O₂", "100 °C": -0.04}}], "between_the_charges'_forms_in_r²SCAN_Å": {"+1 and 0": 1.3, "+1 and −1": 1.7, "0 and −1": 0.4}, "levels_from_the_conduction_edge_eV": {"(+1/−1)": {"r²SCAN": -0.52, "HSE06": -0.63, "DD-PBE0": -0.94, "HISS": -0.95, "HSE06, relaxed": -0.68}, "(+1/0)": {"r²SCAN": -0.5, "HSE06": -0.51, "DD-PBE0": -0.84, "HISS": -1.02}, "(0/−1)": {"r²SCAN": -0.55, "HSE06": -0.75, "DD-PBE0": -1.05, "HISS": -0.88}}, "those_levels_over_the_valence_edge_eV": {"(+1/−1)": {"r²SCAN": 0.77, "HSE06": 1.62, "DD-PBE0": 2.04, "HISS": 2.23, "HSE06, relaxed": 1.61}, "(+1/0)": {"r²SCAN": 0.8, "HSE06": 1.74, "DD-PBE0": 2.15, "HISS": 2.16}, "(0/−1)": {"r²SCAN": 0.74, "HSE06": 1.51, "DD-PBE0": 1.94, "HISS": 2.3}}, "correlation_energy_U,_the_second_electron's_level_less_the_first's_eV": {"r²SCAN": -0.06, "HSE06": -0.24, "DD-PBE0": -0.21, "HISS": 0.14}, "stablest_of_these_charges_at_the_conduction_edge,_before_any_hop": {"r²SCAN": "−1", "HSE06": "−1", "DD-PBE0": "−1", "HISS": "−1", "HSE06, relaxed": "−1"}, "those_methods_agree_on_it": true, "formation_energy_of_this_site's_bare_vacancy,_before_any_settling_elsewhere,_by_charge_eV": {"+2": {"r²SCAN": 3.65, "HSE06": 3.67, "DD-PBE0": 4.34, "HISS": 4.8, "HSE06, relaxed": 3.74}, "0": {"r²SCAN": 3.93, "HSE06": 3.64, "DD-PBE0": 3.67, "HISS": 4.09, "HSE06, relaxed": 3.63}}, "energy_of_filling_it_from_½N₂,_with_electrons_at_the_conduction_edge_eV": {"from charge 0 to −1": {"r²SCAN": 0.14, "HSE06": 0.19, "DD-PBE0": -0.14, "HISS": -0.47, "HSE06, relaxed": 0.14}, "from charge +2 to −1": {"r²SCAN": 0.42, "HSE06": 0.16, "DD-PBE0": -0.81, "HISS": -1.17, "HSE06, relaxed": 0.03}}, "notes": ["At charge +1, the film doesn't go back once the defect is undone, but in r²SCAN stays 0.06 eV over where it began.", "At charge 0, relaxing in HSE06 led to another structure, with a move of 0.5 Å, so that has no value.", "At charge 0, the film doesn't go back once the defect is undone, but in r²SCAN stays 0.06 eV over where it began."], "note_on_the_runs": "A run of rough relaxations has up to four, with the time of all and the steps of the longest.", "run_times": ["rough r²SCAN relaxations of a search, in our DFT code, 39 runs (180 atoms): 90 to 1,347 s each on 4 vCPUs (AMD EPYC, Intel Xeon).", "relaxations with a learned potential, and not DFT, 2 runs (180 atoms): 8 to 11 s each on one shared H100.", "r²SCAN relaxation and single point, in our DFT code, 5 runs (180 atoms): 335 to 628 s each on 8 vCPUs (AMD EPYC, AMD EPYC 9755, Intel Xeon).", "single points in HSE06, DD-PBE0, HISS, with the search for lower states, in our DFT code, 3 runs (180 atoms): 41 to 103 s each on one H100.", "HSE06 relaxation and single point, in our DFT code, 3 runs (180 atoms): 27 to 52 s each on one H100.", "r²SCAN force constants by finite differences, in our DFT code, 3 runs (180 atoms): 199 to 778 s each on 8 vCPUs (AMD EPYC, AMD EPYC 9755).", "the molecule N₂ in each method, with its modes, in our DFT code (2 atoms): 208 s on 8 vCPUs (AMD EPYC 9755).", "the molecule O₂ in each method, in our DFT code (2 atoms): 43 s on one H200.", "rough r²SCAN relaxations of a search, in our DFT code (180 atoms): 8 s on one H200.", "r²SCAN relaxation and single point, in our DFT code (180 atoms): 12 s on one H200.", "single points in HSE06, DD-PBE0, HISS, with the search for lower states, in our DFT code (180 atoms): 41 s on one H200.", "HSE06 relaxation and single point, in our DFT code (180 atoms): 24 s on one H200.", "single points in r²SCAN, HSE06, DD-PBE0, HISS, with the search for lower states, in our DFT code (180 atoms): 150 s on one H200.", "single points in HSE06, with the search for lower states, in our DFT code (180 atoms): 41 s on one H200."]}